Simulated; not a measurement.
{"formula": "Ta4GaGeC2", "space_group": "P-6m2", "property": "orbital make-up of the electronic states", "method": {"name": "r²SCAN, with Löwdin's projections of the states", "program": "our DFT code", "known_error": "In our tests on 61 crystals, our DFT code and VASP agreed within 0.05 eV on a centre and 1 point on a share nine times in ten, but another choice of orbitals often changes a share by 10 to 60% of itself, and typically moves a centre by 0.1 eV, or by 0.3 for an early metal's d and 0.7 for a metal's p."}, "notes": ["Our DFT code projects the states on free atoms' orbitals, made orthogonal by Löwdin's method, and our own script averages over energy, so counts and shares are approximate.", "A shell's centre is the mean energy of the middle 80% of its filled states, over all its element's atoms, and its marks are the means around their 10% and 90% points. Its count includes its share of the bonds, so a formally empty shell has one too.", "Energies are from the Fermi level, and states are counted down to −17 eV. A shell may have gaps between its marks, so its centre is a mean and needn't be a level. Weight in a distant band can pull a mark far out, and the centre too.", "Densities of states are of both spins, and are converged to about 5%, except beside narrow peaks and in dips. Those at the Fermi level are averaged over about 0.1 eV, so beside a steep edge they take in its tail.", "The rest of the states lies in shells that aren't named, such as most elements' outer s, or in no orbital, as between the atoms. Most metals' empty p shells aren't projected on, so their neighbours' counts and shares take in part of that weight.", "These states are calculated without spin–orbit coupling, which would split Ta 5d."], "structure": {"cell": {"a": 3.187, "c": 12.879}, "sites": [["Ta", "2g", 0, 0, 0.3476], ["Ta", "2h", "1/3", "2/3", 0.1634], ["Ga", "1a", 0, 0, 0], ["Ge", "1d", "1/3", "2/3", 0.5], ["C", "2i", "2/3", "1/3", 0.255]], "relaxed_in": "r²SCAN", "starting_structure": "a calculated one from the Open Quantum Materials Database"}, "values": {"filled_shells": {"Ta 5d": {"electrons_per_atom": 3.9, "centre_eV": -3.67, "lower_mark_eV": null, "upper_mark_eV": -0.6}, "Ga 4s": {"electrons_per_atom": 1.1, "centre_eV": -6.82, "lower_mark_eV": -9.2, "upper_mark_eV": -3.9}, "Ga 4p": {"electrons_per_atom": 2.2, "centre_eV": -3.31, "lower_mark_eV": -7.7, "upper_mark_eV": -1.4}, "Ge 4s": {"electrons_per_atom": 1.3, "centre_eV": -9.39, "lower_mark_eV": -11.3, "upper_mark_eV": -5.3}, "Ge 4p": {"electrons_per_atom": 2.9, "centre_eV": -3.69, "lower_mark_eV": -7.6, "upper_mark_eV": -1.0}, "C 2p": {"electrons_per_atom": 3.3, "centre_eV": -5.26, "lower_mark_eV": -7.0, "upper_mark_eV": -3.6}}, "states_at_the_fermi_level_per_eV_per_atom": 0.34, "mean_states_per_eV_per_atom_in_ranges_from_the_fermi_level": {"−1.5 to 0 eV": 0.35, "−0.3 to 0 eV": 0.43, "0 to 0.3 eV": 0.29, "0 to 1.5 eV": 0.4}, "shares_at_the_fermi_level_percent": {"Ta 5d": 70, "Ge 4p": 12, "C 2p": 6, "Ga 4p": 6, "Ga 4s": 1, "Ge 4s": 1, "the rest": 3}, "states_at_the_fermi_level_per_eV_per_atom_of_its_element": {"Ta 5d": 0.47, "Ga 4s": 0.031, "Ga 4p": 0.15, "Ge 4s": 0.03, "Ge 4p": 0.33, "C 2p": 0.083}}, "ground_state": {"method": "r²SCAN", "program": "our DFT code", "energy_above_hull_meV_per_atom": 23, "magnetic_order": "none"}, "notes_on_the_results": {"notes": ["Part of Ta 5d lies far down, among the s bands, which pull its lower mark down to −8.9 eV, so that isn't given as a value.", "Within 1.5 eV of the Fermi level the density of states, per eV and atom and averaged over about 0.1 eV, is highest (0.53) at −0.35 eV. Within 1.5 eV of the Fermi level it is lowest (0.23) at −0.75 eV."]}, "run_times": {"this_property": ["Our DFT code, r²SCAN single point with density of states (8 atoms, 507 k-points, 2,880-point k-mesh for the density of states): 46 s on 4 vCPUs (AMD EPYC)."]}}